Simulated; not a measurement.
{"formula": "BaBeUN3", "space_group": "P2_1/m", "property": "magnetic ground state among collinear orders", "method": {"name": "r²SCAN", "program": "dft", "known_error": "On compounds of Ce, Yb and the actinides in our tests, it told rightly whether a magnet has a net moment or is an antiferromagnet in 29 of 41, and gave moments to 30 of 43 that have no magnetic order. Its competing phases and elements may have used any of our builds. Put on one zero, their energies agreed within 0.13 meV per atom in nine of ten, but about one magnetic run in fifty ended in another state."}, "notes": ["The moments are spins alone, and a site's is that within a sphere whose radius is about 0.4 of its atom's shortest bond.", "The values with spin–orbit coupling rest on a further run, with no atom moved and the spins started along c. All the others leave it out. A small change in an actinide's spin doesn't show that the coupling matters little.", "A partly filled 5f shell has several states in r²SCAN, and a calculation can end in one that is up to 0.1 eV per atom above the lowest, with another gap and another ranking of the magnetic orders. In our tests against measurement, r²SCAN bound U₂N₃ too strongly, by 0.12 to 0.15 eV per atom, though it had UN's formation energy right.", "The moments on uranium are the spins alone, without the orbital moment, which opposes the spin and is usually as large or larger. The real moments on uranium, and their order, may be quite different, or they may vanish.", "r²SCAN puts the filled 5f levels of uranium too high and the empty ones too low, so the real gap may be much wider than r²SCAN's.", "With spin–orbit coupling a gap in r²SCAN is usually too narrow, so it needn't be nearer the real one than the gap without."], "caution": "Some of these results are doubtful; see the notes after them.", "values": {"magnetic_order": "antiferromagnetic", "kind_of_order_is_decided_in_this_method": true, "net_moment_μB_per_formula_unit": 0.0, "site_moments_μB": {"U": [0.89, -0.89]}, "with_spin_orbit": {"sizes_of_spin_moments_μB": {"U": 0.81}}, "without_it_on_the_same_k_points": {"sizes_of_spin_moments_μB": {"U": 0.89}}, "list_of_orders": [{"order": "the ground state's order (spins opposed in all of the U–U pairs at 3.49 Å, half at 3.53 Å, half at 6.12 Å and none at 7.42 Å)", "energy_meV_per_magnetic_atom": -11.1}, {"order": "spins opposed in all of the U–U pairs at 3.49 Å, half at 3.53 Å, half at 6.12 Å and all at 7.42 Å", "energy_meV_per_magnetic_atom": -10.8}, {"order": "spins opposed in none of the U–U pairs at 3.49 Å, all at 3.53 Å, all at 6.12 Å and none at 7.42 Å", "energy_meV_per_magnetic_atom": -2.5}, {"order": "spins opposed in none of the U–U pairs at 3.49 Å, all at 3.53 Å, none at 6.12 Å and all at 7.42 Å", "energy_meV_per_magnetic_atom": -1.8}, {"order": "parallel spins", "energy_meV_per_magnetic_atom": 0}]}, "structure": {"cell": {"a": 7.421, "b": 3.488, "c": 7.604, "beta": 107}, "sites": [["Ba", "2e", 0.2455, 0.25, 0.1996], ["Be", "2e", 0.6012, 0.25, 0.0664], ["U", "2e", 0.169, 0.25, 0.6745], ["N", "2e", 0.4659, 0.25, 0.8478], ["N", "2e", 0.8409, 0.25, 0.1371], ["N", "2e", 0.8551, 0.25, 0.5292]], "relaxed_in": "r²SCAN", "starting_structure": "a calculated one from the Alexandria database"}, "ground_state": {"method": "r²SCAN", "program": "dft", "energy_above_hull_meV_per_atom": 14}, "notes_on_the_results": {"notes": ["By their coarse meshes of k-points, the list's energies can be several meV off.", "Spins are opposed in all of the U–U pairs at 3.49 Å and in half at 3.53 Å. The spins form alternating (012) layers, 2.5 Å apart.", "This is the lowest state found from 11 collinear starts. The list's distances and energies, per U, are from rougher runs with fewer k-points, on the structure relaxed from parallel spins. With the full k-points, and relaxed only where that promised a gain, this state lies 11.1 meV per U below parallel spins. Relaxing this order promised next to no gain, so its structure is the one to which the parallel start relaxed. The list leaves out further states, from −1.8 up."]}}